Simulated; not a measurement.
{"formula": "LaAg2PuO2Se2", "space_group": "P4mm", "property": "orbital make-up of the electronic states", "method": {"name": "r²SCAN, with Löwdin's projections of the states", "program": "our DFT code", "known_error": "In our tests on 61 crystals, our DFT code and VASP agreed within 0.05 eV on a centre and 1 point on a share nine times in ten, but another choice of orbitals often changes a share by 10 to 60% of itself, and typically moves a centre by 0.1 eV, or by 0.3 for an early metal's d and 0.7 for a metal's p."}, "notes": ["Our DFT code projects the states on free atoms' orbitals, made orthogonal by Löwdin's method, and our own script averages over energy, so counts and shares are approximate.", "A shell's centre is the mean energy of the middle 80% of its filled states, over all its element's atoms, and its marks are the means around their 10% and 90% points. Its count includes its share of the bonds, so a formally empty shell has one too.", "What a shell has below the lowest energy that is counted, as in the 2s bands of N, O and F, is left out, so its count can be short.", "Energies are from the valence-band top, and states are counted down to −12 eV. A shell may have gaps between its marks, so its centre is a mean and needn't be a level. Weight in a distant band can pull a mark far out, and the centre too.", "In reality the 5f states of Pu are much changed by spin–orbit coupling and by correlation, which are left out, so their figures are only a rough guide.", "The shares of the highest filled and the lowest empty state are means over any states that are degenerate with them. Those within 0.3 eV can differ, since a flatter band nearby can outweigh that state.", "The rest of the states lies in shells that aren't named, such as most elements' outer s, or in no orbital, as between the atoms. Most metals' empty p shells aren't projected on, so their neighbours' counts and shares take in part of that weight.", "The d shells of La and Pu are wide enough to take in part of the neighbours' states, so their weight in the filled states can be too high.", "The f shell of La is empty in the free atom, so its count is mixed in from other states, and its weight in the filled states depends much on the projection.", "These states are calculated without spin–orbit coupling, which would split Se 4p.", "The remaining notes are on the crystal's structure and ground state.", "A partly filled 5f shell has several states in r²SCAN, and a calculation can end in one that is up to 0.1 eV per atom above the lowest, with another gap and another ranking of the magnetic orders.", "r²SCAN puts the filled 5f levels of plutonium too high and the empty ones too low, so the real gap may be much wider than r²SCAN's.", "The ground state's two gaps alone don't show whether spin–orbit coupling has inverted the bands.", "With spin–orbit coupling a gap in r²SCAN is usually too narrow, unless the bands are inverted, so it needn't be nearer the real one than the gap without.", "r²SCAN can choose the wrong magnetic order, or give one to a crystal that really has none."], "caution": "The crystal's structure or ground state is in some doubt; see the notes after the results.", "structure": {"cell": {"a": 4.079, "c": 9.404}, "sites": [["Ag", "2c", 0.5, 0, 0], ["La", "1a", 0, 0, 0.3756], ["Pu", "1b", 0.5, 0.5, 0.6318], ["O", "2c", 0.5, 0, 0.509], ["Se", "1a", 0, 0, 0.8021], ["Se", "1b", 0.5, 0.5, 0.2028]], "relaxed_in": "r²SCAN", "starting_structure": "a calculated one from the Open Quantum Materials Database"}, "values": {"filled_shells": {"Ag 4d": {"electrons_per_atom": 9.8, "centre_eV": -4.72, "lower_mark_eV": -5.8, "upper_mark_eV": -2.9}, "La 5d": {"electrons_per_atom": 1.3, "centre_eV": -4.37, "lower_mark_eV": -5.5, "upper_mark_eV": -2.2}, "La 4f": {"electrons_per_atom": 0.2, "centre_eV": -3.41, "lower_mark_eV": -4.9, "upper_mark_eV": -1.4}, "Pu 6d": {"electrons_per_atom": 1.3, "centre_eV": -4.44, "lower_mark_eV": -5.6, "upper_mark_eV": -2.2}, "Pu 5f": {"electrons_per_atom": 5.2, "centre_eV": -0.75, "lower_mark_eV": -2.9, "upper_mark_eV": 0.0}, "O 2p": {"electrons_per_atom": 4.7, "centre_eV": -4.24, "lower_mark_eV": -5.1, "upper_mark_eV": -3.0}, "Se 4p": {"electrons_per_atom": 4.8, "centre_eV": -3.35, "lower_mark_eV": -5.8, "upper_mark_eV": -1.6}}, "shares_within_0.3_eV_of_the_valence_band_top_percent": {"Pu 5f": 91, "Se 4p": 3, "O 2p": 2, "Pu 6d": 1, "Ag 4d": 1, "the rest": 2}, "shares_within_0.3_eV_of_the_conduction_band_bottom_percent": {"Pu 5f": 88, "Pu 6d": 4, "Se 4p": 2, "O 2p": 2, "La 5d": 1, "La 4f": 1, "the rest": 3}, "shares_of_the_highest_filled_state_percent": {"Pu 5f": 95, "O 2p": 2, "Se 4p": 1, "the rest": 1}, "shares_of_the_lowest_empty_state_percent": {"Pu 5f": 83, "Pu 6d": 10, "La 5d": 1, "Se 4p": 1, "O 2p": 1, "the rest": 3}}, "ground_state": {"method": "r²SCAN", "program": "our DFT code", "energy_above_hull_meV_per_atom": 24, "magnetic_order": "antiferromagnetic"}, "notes_on_the_results": {"notes": ["The remaining notes are on the crystal's structure and ground state.", "The ground state's moments on plutonium are the spins alone, without the orbital moments that spin–orbit coupling brings. The real moments on plutonium, and their order, may be quite different, or they may vanish."]}, "run_times": {"this_property": ["Our DFT code, r²SCAN single point with density of states (16 atoms, 112 k-points, 896-point k-mesh for the density of states, spin-polarised): 17 min on 16 vCPUs (Intel Xeon)."]}}